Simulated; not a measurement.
{"formula": "YMgZr2", "space_group": "P4mm", "property": "Bader charges", "method": {"name": "r²SCAN, with Bader's analysis of the density", "program": "our DFT code", "known_error": "In our tests on over 100 crystals, our DFT code's and VASP's mean charges of an element differed by 0.01 e in the median, and by about 0.3 e at most, in perchlorates, where our DFT code's match a calculation with all the electrons."}, "notes": ["Sites are numbered by element in the order of the structure's list, and are given only where an element's atoms differ by 0.05 e or more.", "A Bader charge is not an oxidation state: in a salt it's usually smaller, and in an alloy it also counts how the atoms share the space.", "Our own script averages the atoms' charges, and gives any maximum of the density on a bond between two like atoms of a non-metal or metalloid to those atoms.", "Electrons between the atoms, as in an electride, count as an atom's unless the density has a maximum there."], "caution": "The crystal's structure or ground state is in some doubt; see the notes after the results.", "structure": {"cell": {"a": 3.258, "c": 9.525}, "sites": [["Y", "1a", 0, 0, 0], ["Mg", "1b", 0.5, 0.5, 0.2657], ["Zr", "1a", 0, 0, 0.5075], ["Zr", "1b", 0.5, 0.5, 0.7336]], "relaxed_in": "r²SCAN", "starting_structure": "a calculated one from the Alexandria database"}, "values": {"mean_charges_e": {"Y": 0.76, "Mg": 0.26, "Zr": -0.51}, "charges_of_unlike_sites_e": {"Zr1": -0.75, "Zr2": -0.27}, "mean_basin_volumes_Å3": {"Y": 22.9, "Mg": 19.1, "Zr": 29.6}}, "ground_state": {"method": "r²SCAN", "program": "our DFT code", "energy_above_hull_meV_per_atom": 103, "magnetic_order": "ferromagnetic", "kind_of_order_is_decided_in_this_method": false}, "notes_on_the_results": {"notes": ["The remaining notes are on the crystal's structure and ground state.", "The magnetic order is undecided, since the lowest states are too close to rank with confidence. DFT often gives a metal weak moments that the real one lacks, so this one's may not be real."]}, "run_times": {"this_property": ["Our DFT code, r²SCAN single point with Bader charges (4 atoms, 2,000 k-points, spin-polarised): 95 s on 4 vCPUs (AMD EPYC)."]}}